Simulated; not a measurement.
{"formula": "CaSnSb", "space_group": "P4/nmm", "property": "Mössbauer parameters", "of": {"nucleus": "119Sn"}, "method": {"name": "r²SCAN+rVV10", "program": "dft", "known_error": "In our tests its isomer shifts missed 27 measured ones by 0.12 mm/s on average, and its splittings were typically a quarter off, and too large for tin(II)."}, "notes": ["The parameters are for atoms at rest. Velocities are for the γ ray of 23.87 keV. The splitting has the sign of eQVzz, for the excited level's tabulated quadrupole moment Q of −132 mb (Stone, IAEA, INDC(NDS)-0833, 2021).", "The isomer shift is against CaSnO₃ or SnO₂, from the density at the nucleus by a straight line that is fitted to the measured shifts of 27 sites. How well it ranks similar crystals hasn't been tested.", "Spin–orbit coupling is left out, which can move the gradients at and beside Sn and Sb. In our tests it moved some heavy elements' by next to nothing, and Bi's in Bi₂Se₃ by over half."], "values": {"sites": {"Sn": {"isomer_shift_mm_per_s": 2.43, "quadrupole_splitting_mm_per_s": 1.13, "Vzz_1e21_V_per_m2": -13.6, "asymmetry": 0, "Vzz_axis": "along c (towards a neighbouring Sb)"}}}, "structure": {"origin_choice": 2, "cell": {"a": 4.438, "c": 9.356}, "sites": [["Ca", "2c", 0.25, 0.25, 0.175], ["Sn", "2c", 0.25, 0.25, 0.5366], ["Sb", "2c", 0.25, 0.25, 0.8319]], "relaxed_in": "r²SCAN+rVV10", "starting_structure": "a calculated one from the Alexandria database"}, "ground_state": {"method": "r²SCAN+rVV10", "program": "dft", "energy_above_hull_meV_per_atom": 44, "magnetic_order": "none"}, "notes_on_the_results": {"notes": ["By Löwdin's projections, Sn's valence shell holds 1.54 s and 2.49 p electrons, of which the p orbital along the axis of Vzz holds 0.89 electrons, and the two across it 0.80 each on average. These counts move charge from anions to cations, so they compare only between sites with like neighbours, and to about 0.03 electron. In our tests an imbalance of under 0.2 electron followed the gradient poorly. In a few test crystals an s electron was worth about +3.6 mm/s of shift, and a p electron −0.4."]}, "run_times": {"this_property": ["r²SCAN+rVV10 single point with electric field gradients (6 atoms, 2,028 k-points): 10 s on 16 vCPUs (AMD EPYC).", "r²SCAN+rVV10 single point with electric field gradients (6 atoms, 980 k-points): 20 s on 4 vCPUs (AMD EPYC).", "r²SCAN+rVV10 single point (6 atoms, 486 k-points): 23 s on 4 vCPUs (AMD EPYC).", "Together these used 5.5 vCPU-minutes."]}}